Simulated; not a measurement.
{"formula": "Cr2Mn2Fe2GeSi", "space_group": "P-4m2", "property": "orbital make-up of the electronic states", "method": {"name": "r²SCAN, with Löwdin's projections of the states", "program": "our DFT code", "known_error": "In our tests on 61 crystals, our DFT code and VASP agreed within 0.05 eV on a centre and 1 point on a share nine times in ten, but another choice of orbitals often changes a share by 10 to 60% of itself, and typically moves a centre by 0.1 eV, or by 0.3 for an early metal's d and 0.7 for a metal's p."}, "notes": ["Our DFT code projects the states on free atoms' orbitals, made orthogonal by Löwdin's method, and our own script averages over energy, so counts and shares are approximate.", "A shell's centre is the mean energy of the middle 80% of its filled states, over all its element's atoms, and its marks are the means around their 10% and 90% points. Its count includes its share of the bonds, so a formally empty shell has one too.", "Energies are from the Fermi level, and states are counted down to −12 eV, or −17 for Cr 3d, Ge 4s, Ge 4p and Si 3p. A shell may have gaps between its marks, so its centre is a mean and needn't be a level. Weight in a distant band can pull a mark far out, and the centre too.", "Densities of states are of both spins, and are converged to about 5%, except beside narrow peaks and in dips. Those at the Fermi level are averaged over about 0.1 eV, so beside a steep edge they take in its tail.", "The rest of the states lies in shells that aren't named, such as most elements' outer s, or in no orbital, as between the atoms. Most metals' empty p shells aren't projected on, so their neighbours' counts and shares take in part of that weight.", "The remaining notes are on the crystal's structure and ground state.", "r²SCAN puts the magnetic metals Cr, Fe and Co too low in energy beside many of their compounds, so one that has been made can seem unstable, most of all where that element is among its competing phases.", "r²SCAN can give a metal moments that are too large, or that the real one lacks, and can choose the wrong order."], "caution": "The crystal's structure or ground state is in some doubt; see the notes after the results.", "structure": {"cell": {"a": 3.733, "c": 7.456}, "sites": [["Cr", "1a", 0, 0, 0], ["Cr", "1c", 0.5, 0.5, 0.5], ["Mn", "2g", 0, 0.5, 0.2562], ["Fe", "2g", 0, 0.5, 0.7408], ["Ge", "1b", 0.5, 0.5, 0], ["Si", "1d", 0, 0, 0.5]], "relaxed_in": "r²SCAN", "starting_structure": "a calculated one from the Open Quantum Materials Database"}, "values": {"filled_shells": {"Cr 3d": {"electrons_per_atom": 5.1, "centre_eV": -2.5, "lower_mark_eV": -4.8, "upper_mark_eV": -0.6}, "Mn 3d": {"electrons_per_atom": 5.7, "centre_eV": -2.86, "lower_mark_eV": -4.7, "upper_mark_eV": -1.0}, "Fe 3d": {"electrons_per_atom": 6.8, "centre_eV": -2.87, "lower_mark_eV": -4.7, "upper_mark_eV": -0.7}, "Ge 4s": {"electrons_per_atom": 1.4, "centre_eV": -9.66, "lower_mark_eV": -11.0, "upper_mark_eV": -4.1}, "Ge 4p": {"electrons_per_atom": 3.4, "centre_eV": -3.95, "lower_mark_eV": -6.3, "upper_mark_eV": -0.9}, "Si 3p": {"electrons_per_atom": 3.4, "centre_eV": -4.16, "lower_mark_eV": -6.4, "upper_mark_eV": -1.0}}, "states_at_the_fermi_level_per_eV_per_atom": 0.68, "mean_states_per_eV_per_atom_in_ranges_from_the_fermi_level": {"−1.5 to 0 eV": 0.72, "−0.3 to 0 eV": 0.95, "0 to 0.3 eV": 0.59, "0 to 1.5 eV": 0.7}, "shares_at_the_fermi_level_percent": {"Fe 3d": 35, "Cr 3d": 29, "Mn 3d": 20, "Si 3p": 6, "Ge 4p": 3, "Ge 4s": 1, "the rest": 7}, "states_at_the_fermi_level_per_eV_per_atom_of_its_element": {"Cr 3d": 0.78, "Mn 3d": 0.56, "Fe 3d": 0.96, "Ge 4s": 0.041, "Ge 4p": 0.14, "Si 3p": 0.3}}, "ground_state": {"method": "r²SCAN", "program": "our DFT code", "energy_above_hull_meV_per_atom": 112, "magnetic_order": "ferrimagnetic"}, "notes_on_the_results": {"notes": ["Within 1.5 eV of the Fermi level the density of states, per eV and atom and averaged over about 0.1 eV, is highest (1.11) at −0.25 eV. It stays above half of that from −0.53 to +0.23 eV. Within 1.5 eV of the Fermi level it is lowest (0.43) at −0.70 eV.", "The remaining notes are on the crystal's structure and ground state.", "The crystal's relaxation moved far from the starting structure."]}, "run_times": {"this_property": ["Our DFT code, r²SCAN single point with density of states (8 atoms, 500 k-points, 2,916-point k-mesh for the density of states, spin-polarised): 64 s on 16 vCPUs (AMD EPYC)."]}}